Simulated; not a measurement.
{"formula": "Ni5GeSb", "space_group": "P4/mmm", "property": "electric field gradients and quadrupole couplings", "method": {"name": "r²SCAN", "program": "our DFT code", "known_error": "In our tests on 74 crystals, 83 quadrupole couplings of various elements lay typically 10% from the measured ones, and within 25% four times in five, though small ones can be far off."}, "notes": ["The gradients are for atoms at rest. Vzz is the tensor's principal value of largest size. A coupling is the size of eQVzz/h, for the isotope's tabulated quadrupole moment Q (Stone, IAEA, INDC(NDS)-0833, 2021). A site's number counts its element's sites in the structure's order.", "Spin–orbit coupling is left out, which can move the gradients at and beside Sb. In our tests it moved some heavy elements' by next to nothing, and Bi's in Bi₂Se₃ by over half."], "caution": "Some of these results are doubtful; see the notes after them.", "values": {"sites": {"Ni1": {"Vzz_1e21_V_per_m2": -2.8, "asymmetry": 0.0, "isotope": "61Ni", "quadrupole_coupling_size_MHz": 11.0, "highest_NQR_line_MHz": 5.49}, "Ni2": {"Vzz_1e21_V_per_m2": -1.56, "asymmetry": 0.65, "isotope": "61Ni", "quadrupole_coupling_size_MHz": 6.1, "highest_NQR_line_MHz": 3.26}, "Ge": {"Vzz_1e21_V_per_m2": 1.82, "asymmetry": 0.0, "isotope": "73Ge", "quadrupole_coupling_size_MHz": 8.64, "highest_NQR_line_MHz": 1.44}, "Sb": {"Vzz_1e21_V_per_m2": -1.63, "asymmetry": 0.0, "Vzz_axis": "along c", "isotope": "121Sb", "quadrupole_coupling_size_MHz": 21.4, "highest_NQR_line_MHz": 6.42}}}, "structure": {"cell": {"a": 3.744, "c": 6.376}, "sites": [["Ni", "1a", 0, 0, 0], ["Ni", "4i", 0, 0.5, 0.2807], ["Ge", "1b", 0, 0, 0.5], ["Sb", "1c", 0.5, 0.5, 0]], "relaxed_in": "r²SCAN", "starting_structure": "a calculated one from the Alexandria database"}, "ground_state": {"method": "r²SCAN", "program": "our DFT code", "energy_above_hull_meV_per_atom": 63, "magnetic_order": "none"}, "notes_on_the_results": {"notes": ["By Löwdin's projections, Sb's p orbital along the axis of Vzz holds 1.24 electrons, and the two across it 1.22 each on average. These counts move charge from anions to cations, so they compare only between sites with like neighbours, and to about 0.03 electron. In our tests an imbalance of under 0.2 electron followed the gradient poorly.", "The gradient at Ni1 and Ni2 is less sure than the known error says. In our repeats of gradients over 0.3 × 10²¹ V/m² that passed our other checks, our DFT code's and VASP's sizes differed by over a quarter at 17 of 48 sites of Ni and 12 of 44 of Ir, against 4% of all others.", "At Ni1, Ni2 and Ge, a coarser mesh of k-points may change the gradient by up to a quarter, or by 0.04 × 10²¹ V/m² where it is small."]}, "run_times": {"this_property": ["Our DFT code, r²SCAN single point with electric field gradients (7 atoms, 4,356 k-points): 12 s on 16 vCPUs (AMD EPYC).", "Our DFT code, r²SCAN single point with electric field gradients (7 atoms, 2,016 k-points): 21 s on 4 vCPUs (Intel Xeon).", "Our DFT code, r²SCAN single point (7 atoms, 968 k-points): 17 s on 4 vCPUs (Intel Xeon).", "Together these used 5.7 vCPU-minutes."]}}